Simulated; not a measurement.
{"material": "amorphous Ti₀.₉Ta₀.₁O₁.₇₆N₀.₂ on GaN", "family": "amorphous insulators on GaN and silicon carbide", "design": {"channel": "GaN", "host": "Ti", "guest": "Ta", "share": 0.1, "nitrogen": 0.1}, "what": "one periodic stack of amorphous Ti₀.₉Ta₀.₁O₁.₇₆N₀.₂ and GaN(0001), with two interfaces", "formula": "Ga120Ta4Ti33H18N128O73", "method": "Quenched from the melt with the learned potential PET-MAD, and partly relaxed in r²SCAN with the channel's inner planes held. The barriers use this stack's line-up, HSE06 edges for the channel, and dielectric-dependent PBE0 edges for the vibrating glass. The channel is two mirrored halves, whose backs are capped with hydrogen and face each other across a gap.", "check_against_measurements": {"summary": "Barriers for holes were compared with 18 photoemission values from three groups, mostly of simple oxides on GaN. A change of insulator within one group's values was 0.63 eV off, against 1.03 eV for predicting no change, but among the metal oxides alone it was hardly better than predicting no change. Barriers for electrons failed the same check (1.6 eV off, no better than no change), and oxynitrides, the interface's own dipole and the other properties are unchecked.", "properties": {"barrier for holes": {"bar": "missed, with an error in a change of 0.63 eV, where 0.5 was allowed and predicting no change gives 1.03", "least_change_taken_as_resolved": "0.65 eV"}}, "failed": {"barrier for electrons": "an error in a change of 1.63 eV, against a bar of 0.50 and 1.60 for predicting no change"}}, "known_limit": "Against 12 measured cases on GaN and SiC, ten of this method's conduction edges were within about 0.8 eV, as often high as low. MgO's was about 3 eV too low, and that of an oxide of Al and Ti 1.5 eV too high. So a change in the barrier for electrons between insulators was no better than predicting none.", "caveats": ["By our own rule, a cell is partly crystallised if its cations' strongest Bragg peak is over half a perfect crystal's. Glassy ones have 0.15 to 0.4 of it, and some lie between.", "The hybrid's gaps of these glasses can miss those of real films by about 2 eV either way. Silica's is 9.9 eV against a measured 8.9 (Afanas'ev and Stesmans, 2000), and MgO's barriers on GaN are 2.3 eV for holes and 0.1 for electrons, against a measured 1.2 and 2.8 (Supardan and colleagues, 2019)."], "against_photoemission": "This very pair wasn't compared. In the check's TiO₂ on GaN, the insulator's conduction edge over the channel's valence edge is 0.53 eV above one group's measured value, and the barrier for holes is 0.34 eV above one group's measured value. Nitrogen moves the valence edge, and this design may miss by another amount.", "quench_ps": 14.1, "partly_crystallised": false, "strongest_bragg_peak_of_the_cations": 0.332, "barriers_ev": {"electrons": 0.606, "holes": 0.259}, "r2scan_gap_at_one_k_point_ev": 2.092, "largest_force_left_ev_angstrom": 0.12, "structure_from_learned_potential": {"lattice_angstrom": [[9.567, 5.524, 0.0], [-9.567, 5.524, 0.0], [0.0, 0.0, 44.948]], "sites_fractional": [["Ga", 0.9969, 0.508, 0.623], ["Ga", 0.1668, 0.8392, 0.6217], ["Ga", 0.9939, 0.9997, 0.6253], ["Ga", 0.1595, 0.3376, 0.6274], ["Ga", 0.3273, 0.6713, 0.6234], ["Ga", 0.3301, 0.1699, 0.6235], ["Ga", 0.4937, 0.5025, 0.6245], ["Ga", 0.6651, 0.8378, 0.6243], ["Ga", 0.4966, 0.0072, 0.6232], ["Ga", 0.663, 0.3363, 0.6245], ["Ga", 0.8245, 0.6671, 0.6258], ["Ga", 0.826, 0.1665, 0.6221], ["N", 0.1638, 0.671, 0.6082], ["N", 0.3316, 0.0057, 0.608], ["N", 0.16, 0.1706, 0.6119], ["N", 0.3263, 0.5009, 0.6107], ["N", 0.4978, 0.838, 0.611], ["N", 0.4965, 0.3383, 0.6104], ["N", 0.6608, 0.6687, 0.6103], ["N", 0.8306, 0.0013, 0.6091], ["N", 0.6632, 0.171, 0.6086], ["N", 0.8278, 0.5045, 0.6095], ["N", 0.9937, 0.8325, 0.6109], ["N", 0.9952, 0.3368, 0.6111], ["Ga", 0.1664, 0.6671, 0.5656], ["Ga", 0.3335, 0.0009, 0.5655], ["Ga", 0.1654, 0.1674, 0.5674], ["Ga", 0.3321, 0.4995, 0.5669], ["Ga", 0.5, 0.8341, 0.5668], ["Ga", 0.5, 0.3341, 0.5667], ["Ga", 0.6662, 0.6667, 0.5667], ["Ga", 0.8332, 0.9997, 0.5662], ["Ga", 0.6662, 0.1675, 0.5659], ["Ga", 0.8323, 0.5007, 0.5665], ["Ga", 0.9984, 0.8327, 0.5669], ["Ga", 0.0001, 0.334, 0.5669], ["N", 0.0, 0.5, 0.5522], ["N", 0.1667, 0.8333, 0.5522], ["N", 0.0, 0.0, 0.5522], ["N", 0.1667, 0.3333, 0.5522], ["N", 0.3333, 0.6667, 0.5522], ["N", 0.3333, 0.1667, 0.5522], ["N", 0.5, 0.5, 0.5522], ["N", 0.6667, 0.8333, 0.5522], ["N", 0.5, 0.0, 0.5522], ["N", 0.6667, 0.3333, 0.5522], ["N", 0.8333, 0.6667, 0.5522], ["N", 0.8333, 0.1667, 0.5522], ["Ga", 0.0, 0.5, 0.5087], ["Ga", 0.1667, 0.8333, 0.5087], ["Ga", 0.0, 0.0, 0.5087], ["Ga", 0.1667, 0.3333, 0.5087], ["Ga", 0.3333, 0.6667, 0.5087], ["Ga", 0.3333, 0.1667, 0.5087], ["Ga", 0.5, 0.5, 0.5087], ["Ga", 0.6667, 0.8333, 0.5087], ["Ga", 0.5, 0.0, 0.5087], ["Ga", 0.6667, 0.3333, 0.5087], ["Ga", 0.8333, 0.6667, 0.5087], ["Ga", 0.8333, 0.1667, 0.5087], ["N", 0.1667, 0.6667, 0.4944], ["N", 0.3333, 1.0, 0.4944], ["N", 0.1667, 0.1667, 0.4944], ["N", 0.3333, 0.5, 0.4944], ["N", 0.5, 0.8333, 0.4944], ["N", 0.5, 0.3333, 0.4944], ["N", 0.6667, 0.6667, 0.4944], ["N", 0.8333, 1.0, 0.4944], ["N", 0.6667, 0.1667, 0.4944], ["N", 0.8333, 0.5, 0.4944], ["N", 0.0, 0.8333, 0.4944], ["N", 1.0, 0.3333, 0.4944], ["Ga", 0.1667, 0.6667, 0.4509], ["Ga", 0.3333, 1.0, 0.4509], ["Ga", 0.1667, 0.1667, 0.4509], ["Ga", 0.3333, 0.5, 0.4509], ["Ga", 0.5, 0.8333, 0.4509], ["Ga", 0.5, 0.3333, 0.4509], ["Ga", 0.6667, 0.6667, 0.4509], ["Ga", 0.8333, 1.0, 0.4509], ["Ga", 0.6667, 0.1667, 0.4509], ["Ga", 0.8333, 0.5, 0.4509], ["Ga", 0.0, 0.8333, 0.4509], ["Ga", 1.0, 0.3333, 0.4509], ["N", 0.0, 0.5, 0.4366], ["N", 0.1667, 0.8333, 0.4366], ["N", 0.0, 0.0, 0.4366], ["N", 0.1667, 0.3333, 0.4366], ["N", 0.3333, 0.6667, 0.4366], ["N", 0.3333, 0.1667, 0.4366], ["N", 0.5, 0.5, 0.4366], ["N", 0.6667, 0.8333, 0.4366], ["N", 0.5, 0.0, 0.4366], ["N", 0.6667, 0.3333, 0.4366], ["N", 0.8333, 0.6667, 0.4366], ["N", 0.8333, 0.1667, 0.4366], ["Ga", 0.0, 0.5, 0.3931], ["Ga", 0.1667, 0.8333, 0.3931], ["Ga", 0.0, 0.0, 0.3931], ["Ga", 0.1667, 0.3333, 0.3931], ["Ga", 0.3333, 0.6667, 0.3931], ["Ga", 0.3333, 0.1667, 0.3931], ["Ga", 0.5, 0.5, 0.3931], ["Ga", 0.6667, 0.8333, 0.3931], ["Ga", 0.5, 0.0, 0.3931], ["Ga", 0.6667, 0.3333, 0.3931], ["Ga", 0.8333, 0.6667, 0.3931], ["Ga", 0.8333, 0.1667, 0.3931], ["N", 0.1667, 0.6667, 0.3789], ["N", 0.3333, 1.0, 0.3789], ["N", 0.1667, 0.1667, 0.3789], ["N", 0.3333, 0.5, 0.3789], ["N", 0.5, 0.8333, 0.3789], ["N", 0.5, 0.3333, 0.3789], ["N", 0.6667, 0.6667, 0.3789], ["N", 0.8333, 1.0, 0.3789], ["N", 0.6667, 0.1667, 0.3789], ["N", 0.8333, 0.5, 0.3789], ["N", 0.0, 0.8333, 0.3789], ["N", 1.0, 0.3333, 0.3789], ["H", 0.3333, 1.0, 0.3562], ["H", 0.1667, 0.1667, 0.3562], ["H", 0.3333, 0.5, 0.3562], ["H", 0.5, 0.8333, 0.3562], ["H", 0.6667, 0.6667, 0.3562], ["H", 0.6667, 0.1667, 0.3562], ["H", 0.8333, 0.5, 0.3562], ["H", 0.0, 0.8333, 0.3562], ["H", 1.0, 0.3333, 0.3562], ["Ga", 0.9996, 0.4995, 0.0011], ["Ga", 0.1665, 0.83, 0.0017], ["Ga", 0.0012, 0.9996, 0.9994], ["Ga", 0.1665, 0.3277, 0.9992], ["Ga", 0.3342, 0.6662, 0.0008], ["Ga", 0.3395, 0.1659, 0.9999], ["Ga", 0.5016, 0.4997, 0.999], ["Ga", 0.6685, 0.8335, 0.0017], ["Ga", 0.5002, 0.9954, 0.0005], ["Ga", 0.6678, 0.3307, 0.9998], ["Ga", 0.8328, 0.6646, 0.0008], ["Ga", 0.8358, 0.1651, 0.0001], ["N", 0.1662, 0.6633, 0.0152], ["N", 0.3338, 0.9969, 0.0146], ["N", 0.1705, 0.1634, 0.0135], ["N", 0.332, 0.4965, 0.0129], ["N", 0.5009, 0.8307, 0.0153], ["N", 0.5036, 0.3352, 0.014], ["N", 0.6668, 0.6652, 0.0143], ["N", 0.8373, 0.0012, 0.0149], ["N", 0.668, 0.1637, 0.0142], ["N", 0.8313, 0.498, 0.0147], ["N", 0.0005, 0.8332, 0.0141], ["N", 0.0022, 0.3328, 0.0138], ["Ga", 0.1667, 0.6661, 0.0583], ["Ga", 0.3337, 0.9999, 0.0579], ["Ga", 0.1673, 0.166, 0.0574], ["Ga", 0.3332, 0.4994, 0.0572], ["Ga", 0.5002, 0.8333, 0.0582], ["Ga", 0.5009, 0.334, 0.0575], ["Ga", 0.6665, 0.6662, 0.0578], ["Ga", 0.8343, 0.0006, 0.058], ["Ga", 0.667, 0.1663, 0.0576], ["Ga", 0.8327, 0.4995, 0.0579], ["Ga", 0.0001, 0.8338, 0.0577], ["Ga", 0.0005, 0.3332, 0.0575], ["N", 0.0, 0.5, 0.072], ["N", 0.1667, 0.8333, 0.072], ["N", 0.0, 0.0, 0.072], ["N", 0.1667, 0.3333, 0.072], ["N", 0.3333, 0.6667, 0.072], ["N", 0.3333, 0.1667, 0.072], ["N", 0.5, 0.5, 0.072], ["N", 0.6667, 0.8333, 0.072], ["N", 0.5, 0.0, 0.072], ["N", 0.6667, 0.3333, 0.072], ["N", 0.8333, 0.6667, 0.072], ["N", 0.8333, 0.1667, 0.072], ["Ga", 0.0, 0.5, 0.1156], ["Ga", 0.1667, 0.8333, 0.1156], ["Ga", 0.0, 0.0, 0.1156], ["Ga", 0.1667, 0.3333, 0.1156], ["Ga", 0.3333, 0.6667, 0.1156], ["Ga", 0.3333, 0.1667, 0.1156], ["Ga", 0.5, 0.5, 0.1156], ["Ga", 0.6667, 0.8333, 0.1156], ["Ga", 0.5, 0.0, 0.1156], ["Ga", 0.6667, 0.3333, 0.1156], ["Ga", 0.8333, 0.6667, 0.1156], ["Ga", 0.8333, 0.1667, 0.1156], ["N", 0.1667, 0.6667, 0.1298], ["N", 0.3333, 1.0, 0.1298], ["N", 0.1667, 0.1667, 0.1298], ["N", 0.3333, 0.5, 0.1298], ["N", 0.5, 0.8333, 0.1298], ["N", 0.5, 0.3333, 0.1298], ["N", 0.6667, 0.6667, 0.1298], ["N", 0.8333, 1.0, 0.1298], ["N", 0.6667, 0.1667, 0.1298], ["N", 0.8333, 0.5, 0.1298], ["N", 0.0, 0.8333, 0.1298], ["N", 1.0, 0.3333, 0.1298], ["Ga", 0.1667, 0.6667, 0.1733], ["Ga", 0.3333, 1.0, 0.1733], ["Ga", 0.1667, 0.1667, 0.1733], ["Ga", 0.3333, 0.5, 0.1733], ["Ga", 0.5, 0.8333, 0.1733], ["Ga", 0.5, 0.3333, 0.1733], ["Ga", 0.6667, 0.6667, 0.1733], ["Ga", 0.8333, 1.0, 0.1733], ["Ga", 0.6667, 0.1667, 0.1733], ["Ga", 0.8333, 0.5, 0.1733], ["Ga", 0.0, 0.8333, 0.1733], ["Ga", 1.0, 0.3333, 0.1733], ["N", 0.0, 0.5, 0.1876], ["N", 0.1667, 0.8333, 0.1876], ["N", 0.0, 0.0, 0.1876], ["N", 0.1667, 0.3333, 0.1876], ["N", 0.3333, 0.6667, 0.1876], ["N", 0.3333, 0.1667, 0.1876], ["N", 0.5, 0.5, 0.1876], ["N", 0.6667, 0.8333, 0.1876], ["N", 0.5, 0.0, 0.1876], ["N", 0.6667, 0.3333, 0.1876], ["N", 0.8333, 0.6667, 0.1876], ["N", 0.8333, 0.1667, 0.1876], ["Ga", 0.0, 0.5, 0.2311], ["Ga", 0.1667, 0.8333, 0.2311], ["Ga", 0.0, 0.0, 0.2311], ["Ga", 0.1667, 0.3333, 0.2311], ["Ga", 0.3333, 0.6667, 0.2311], ["Ga", 0.3333, 0.1667, 0.2311], ["Ga", 0.5, 0.5, 0.2311], ["Ga", 0.6667, 0.8333, 0.2311], ["Ga", 0.5, 0.0, 0.2311], ["Ga", 0.6667, 0.3333, 0.2311], ["Ga", 0.8333, 0.6667, 0.2311], ["Ga", 0.8333, 0.1667, 0.2311], ["N", 0.1667, 0.6667, 0.2454], ["N", 0.3333, 1.0, 0.2454], ["N", 0.1667, 0.1667, 0.2454], ["N", 0.3333, 0.5, 0.2454], ["N", 0.5, 0.8333, 0.2454], ["N", 0.5, 0.3333, 0.2454], ["N", 0.6667, 0.6667, 0.2454], ["N", 0.8333, 1.0, 0.2454], ["N", 0.6667, 0.1667, 0.2454], ["N", 0.8333, 0.5, 0.2454], ["N", 0.0, 0.8333, 0.2454], ["N", 1.0, 0.3333, 0.2454], ["H", 0.3333, 1.0, 0.2681], ["H", 0.1667, 0.1667, 0.2681], ["H", 0.3333, 0.5, 0.2681], ["H", 0.5, 0.8333, 0.2681], ["H", 0.6667, 0.6667, 0.2681], ["H", 0.6667, 0.1667, 0.2681], ["H", 0.8333, 0.5, 0.2681], ["H", 0.0, 0.8333, 0.2681], ["H", 1.0, 0.3333, 0.2681], ["Ti", 0.1464, 0.5549, 0.7567], ["O", 0.6052, 0.7005, 0.8503], ["Ti", 0.7374, 0.1678, 0.8537], ["O", 0.9854, 0.2515, 0.8016], ["O", 0.062, 0.0461, 0.8263], ["O", 0.149, 0.5474, 0.7102], ["Ti", 0.321, 0.0326, 0.6889], ["Ti", 0.4999, 0.1351, 0.9382], ["Ti", 0.9835, 0.8695, 0.6965], ["O", 0.9916, 0.0034, 0.7645], ["O", 0.3346, 0.518, 0.9083], ["O", 0.7789, 0.4891, 0.7227], ["O", 0.4789, 0.5285, 0.6662], ["N", 0.5954, 0.8119, 0.7526], ["O", 0.6786, 0.8325, 0.666], ["O", 0.8487, 0.1682, 0.9579], ["Ti", 0.7972, 0.0081, 0.6903], ["O", 0.3184, 0.851, 0.7103], ["O", 0.1566, 0.3683, 0.6694], ["O", 0.546, 0.8503, 0.9092], ["O", 0.0113, 0.7173, 0.7031], ["O", 0.9996, 0.5529, 0.6626], ["O", 0.7927, 0.1241, 0.6623], ["O", 0.8645, 0.4898, 0.9122], ["O", 0.006, 0.3327, 0.9156], ["O", 0.334, 0.9919, 0.915], ["O", 0.6803, 0.7058, 0.9101], ["O", 0.1843, 0.5135, 0.7949], ["Ti", 0.8265, 0.3261, 0.9337], ["O", 0.956, 0.1478, 0.711], ["O", 0.784, 0.645, 0.6684], ["Ti", 0.0138, 0.3324, 0.7041], ["O", 0.1172, 0.8842, 0.8657], ["Ti", 0.8515, 0.8292, 0.9351], ["O", 0.16, 0.6659, 0.9139], ["Ti", 0.9799, 0.6421, 0.9335], ["Ti", 0.3063, 0.8129, 0.939], ["O", 0.1525, 0.0008, 0.7063], ["Ti", 0.315, 0.5305, 0.6884], ["O", 0.6544, 0.9837, 0.8607], ["Ti", 0.9306, 0.6216, 0.7999], ["O", 0.1925, 0.2332, 0.7777], ["O", 0.3358, 0.1528, 0.8703], ["Ta", 0.465, 0.6106, 0.7495], ["N", 0.4985, 0.9857, 0.9578], ["Ta", 0.6864, 0.8451, 0.8781], ["O", 0.9692, 0.4993, 0.9606], ["O", 0.1621, 0.8053, 0.9603], ["O", 0.0375, 0.6217, 0.7669], ["Ta", 0.6419, 0.6071, 0.8158], ["N", 0.5247, 0.4159, 0.8333], ["O", 0.6846, 0.1612, 0.9161], ["Ti", 0.1647, 0.502, 0.9011], ["Ta", 0.3617, 0.3288, 0.8031], ["Ti", 0.4278, 0.1377, 0.7657], ["N", 0.6813, 0.3417, 0.666], ["Ti", 0.4798, 0.8814, 0.736], ["O", 0.1458, 0.4978, 0.8627], ["Ti", 0.0072, 0.1677, 0.9339], ["O", 0.0361, 0.3554, 0.7468], ["O", 0.138, 0.2755, 0.9589], ["N", 0.7499, 0.5511, 0.7854], ["O", 0.4993, 0.0434, 0.6635], ["O", 0.3904, 0.1728, 0.9606], ["Ti", 0.1694, 0.7133, 0.6887], ["Ti", 0.5119, 0.3078, 0.8664], ["Ti", 0.9761, 0.8534, 0.8404], ["O", 0.0503, 0.8311, 0.8029], ["O", 0.984, 0.8116, 0.9158], ["Ti", 0.0672, 0.1683, 0.8543], ["O", 0.8682, 0.9128, 0.8626], ["O", 0.2492, 0.009, 0.7561], ["O", 0.7565, 0.7984, 0.7963], ["O", 0.3139, 0.4588, 0.7254], ["O", 0.1028, 0.1303, 0.8958], ["Ti", 0.6279, 0.6692, 0.6894], ["O", 0.218, 0.3117, 0.8358], ["N", 0.5002, 0.0022, 0.767], ["O", 0.8209, 0.9833, 0.9141], ["O", 0.9552, 0.9656, 0.6654], ["O", 0.4852, 0.1477, 0.713], ["N", 0.4786, 0.5452, 0.7891], ["O", 0.2, 0.863, 0.662], ["O", 0.9811, 0.9965, 0.9573], ["Ti", 0.0676, 0.4195, 0.8244], ["O", 0.5048, 0.5108, 0.9582], ["Ti", 0.683, 0.1333, 0.7761], ["O", 0.6778, 0.3047, 0.9587], ["Ti", 0.205, 0.0198, 0.8926], ["O", 0.5238, 0.3993, 0.9015], ["O", 0.3365, 0.6963, 0.9604], ["Ti", 0.6339, 0.1742, 0.6882], ["O", 0.6882, 0.855, 0.9612], ["O", 0.4606, 0.3284, 0.7622], ["O", 0.853, 0.3249, 0.7004], ["O", 0.9484, 0.4857, 0.8204], ["O", 0.6454, 0.2602, 0.8655], ["Ti", 0.6596, 0.974, 0.9359], ["Ti", 0.6567, 0.4459, 0.7525], ["O", 0.8057, 0.0691, 0.7648], ["Ti", 0.7853, 0.8877, 0.7615], ["O", 0.6057, 0.5771, 0.7285], ["Ti", 0.8308, 0.4975, 0.6846], ["O", 0.6498, 0.0129, 0.7106], ["O", 0.8205, 0.8535, 0.7166], ["O", 0.4833, 0.6957, 0.7041], ["O", 0.8474, 0.6814, 0.9593], ["O", 0.3289, 0.1587, 0.6638], ["O", 0.3349, 0.6905, 0.7528], ["N", 0.3483, 0.1461, 0.803], ["O", 0.7008, 0.1616, 0.8155], ["Ti", 0.012, 0.1936, 0.7671], ["O", 0.8434, 0.667, 0.8362], ["Ti", 0.5056, 0.5365, 0.9198], ["Ti", 0.149, 0.0227, 0.7863], ["O", 0.6587, 0.274, 0.7623], ["O", 0.2934, 0.6625, 0.6638], ["O", 0.9328, 0.2227, 0.8565]]}, "structure_after_r2scan": {"lattice_angstrom": [[9.567, 5.524, 0.0], [-9.567, 5.524, 0.0], [0.0, 0.0, 44.948]], "sites_fractional": [["Ga", 0.9982, 0.5065, 0.6231], ["Ga", 0.1678, 0.8375, 0.6221], ["Ga", 0.9951, 0.9973, 0.6253], ["Ga", 0.1609, 0.3363, 0.6274], ["Ga", 0.3282, 0.6694, 0.6235], ["Ga", 0.3313, 0.1684, 0.6236], ["Ga", 0.4946, 0.5012, 0.6244], ["Ga", 0.6664, 0.8354, 0.6242], ["Ga", 0.4974, 0.0047, 0.6232], ["Ga", 0.6641, 0.3338, 0.6245], ["Ga", 0.8245, 0.6635, 0.6257], ["Ga", 0.8265, 0.1639, 0.6223], ["N", 0.1651, 0.67, 0.6083], ["N", 0.3324, 0.004, 0.6082], ["N", 0.1612, 0.1691, 0.6119], ["N", 0.3271, 0.4997, 0.6107], ["N", 0.4989, 0.8359, 0.611], ["N", 0.4978, 0.3371, 0.6104], ["N", 0.6617, 0.6668, 0.6101], ["N", 0.8319, 0.9992, 0.6092], ["N", 0.6638, 0.1685, 0.6086], ["N", 0.8292, 0.5023, 0.6095], ["N", 0.9945, 0.8302, 0.6109], ["N", 0.996, 0.335, 0.6113], ["Ga", 0.1665, 0.6671, 0.5658], ["Ga", 0.3336, 0.0007, 0.5657], ["Ga", 0.1656, 0.1673, 0.5675], ["Ga", 0.3322, 0.4994, 0.567], ["Ga", 0.5002, 0.8339, 0.5669], ["Ga", 0.5002, 0.334, 0.5668], ["Ga", 0.6664, 0.6665, 0.5667], ["Ga", 0.8334, 0.9995, 0.5663], ["Ga", 0.6662, 0.1672, 0.566], ["Ga", 0.8325, 0.5005, 0.5666], ["Ga", 0.9986, 0.8323, 0.567], ["Ga", 0.0001, 0.3337, 0.5671], ["N", 0.0, 0.5, 0.5522], ["N", 0.1667, 0.8333, 0.5522], ["N", 0.0, 0.0, 0.5522], ["N", 0.1667, 0.3333, 0.5522], ["N", 0.3333, 0.6667, 0.5522], ["N", 0.3333, 0.1667, 0.5522], ["N", 0.5, 0.5, 0.5522], ["N", 0.6667, 0.8333, 0.5522], ["N", 0.5, 0.0, 0.5522], ["N", 0.6667, 0.3333, 0.5522], ["N", 0.8333, 0.6667, 0.5522], ["N", 0.8333, 0.1667, 0.5522], ["Ga", 0.0, 0.5, 0.5087], ["Ga", 0.1667, 0.8333, 0.5087], ["Ga", 0.0, 0.0, 0.5087], ["Ga", 0.1667, 0.3333, 0.5087], ["Ga", 0.3333, 0.6667, 0.5087], ["Ga", 0.3333, 0.1667, 0.5087], ["Ga", 0.5, 0.5, 0.5087], ["Ga", 0.6667, 0.8333, 0.5087], ["Ga", 0.5, 0.0, 0.5087], ["Ga", 0.6667, 0.3333, 0.5087], ["Ga", 0.8333, 0.6667, 0.5087], ["Ga", 0.8333, 0.1667, 0.5087], ["N", 0.1667, 0.6667, 0.4944], ["N", 0.3333, 1.0, 0.4944], ["N", 0.1667, 0.1667, 0.4944], ["N", 0.3333, 0.5, 0.4944], ["N", 0.5, 0.8333, 0.4944], ["N", 0.5, 0.3333, 0.4944], ["N", 0.6667, 0.6667, 0.4944], ["N", 0.8333, 1.0, 0.4944], ["N", 0.6667, 0.1667, 0.4944], ["N", 0.8333, 0.5, 0.4944], ["N", 0.0, 0.8333, 0.4944], ["N", 1.0, 0.3333, 0.4944], ["Ga", 0.1667, 0.6667, 0.4509], ["Ga", 0.3333, 1.0, 0.4509], ["Ga", 0.1667, 0.1667, 0.4509], ["Ga", 0.3333, 0.5, 0.4509], ["Ga", 0.5, 0.8333, 0.4509], ["Ga", 0.5, 0.3333, 0.4509], ["Ga", 0.6667, 0.6667, 0.4509], ["Ga", 0.8333, 1.0, 0.4509], ["Ga", 0.6667, 0.1667, 0.4509], ["Ga", 0.8333, 0.5, 0.4509], ["Ga", 0.0, 0.8333, 0.4509], ["Ga", 1.0, 0.3333, 0.4509], ["N", 0.0, 0.5, 0.4366], ["N", 0.1667, 0.8333, 0.4366], ["N", 0.0, 0.0, 0.4366], ["N", 0.1667, 0.3333, 0.4366], ["N", 0.3333, 0.6667, 0.4366], ["N", 0.3333, 0.1667, 0.4366], ["N", 0.5, 0.5, 0.4366], ["N", 0.6667, 0.8333, 0.4366], ["N", 0.5, 0.0, 0.4366], ["N", 0.6667, 0.3333, 0.4366], ["N", 0.8333, 0.6667, 0.4366], ["N", 0.8333, 0.1667, 0.4366], ["Ga", 0.0, 0.5, 0.3931], ["Ga", 0.1667, 0.8333, 0.3931], ["Ga", 0.0, 0.0, 0.3931], ["Ga", 0.1667, 0.3333, 0.3931], ["Ga", 0.3333, 0.6667, 0.3931], ["Ga", 0.3333, 0.1667, 0.3931], ["Ga", 0.5, 0.5, 0.3931], ["Ga", 0.6667, 0.8333, 0.3931], ["Ga", 0.5, 0.0, 0.3931], ["Ga", 0.6667, 0.3333, 0.3931], ["Ga", 0.8333, 0.6667, 0.3931], ["Ga", 0.8333, 0.1667, 0.3931], ["N", 0.1667, 0.6667, 0.3789], ["N", 0.3333, 1.0, 0.3789], ["N", 0.1667, 0.1667, 0.3789], ["N", 0.3333, 0.5, 0.3789], ["N", 0.5, 0.8333, 0.3789], ["N", 0.5, 0.3333, 0.3789], ["N", 0.6667, 0.6667, 0.3789], ["N", 0.8333, 1.0, 0.3789], ["N", 0.6667, 0.1667, 0.3789], ["N", 0.8333, 0.5, 0.3789], ["N", 0.0, 0.8333, 0.3789], ["N", 1.0, 0.3333, 0.3789], ["H", 0.3333, 1.0, 0.3562], ["H", 0.1667, 0.1667, 0.3562], ["H", 0.3333, 0.5, 0.3562], ["H", 0.5, 0.8333, 0.3562], ["H", 0.6667, 0.6667, 0.3562], ["H", 0.6667, 0.1667, 0.3562], ["H", 0.8333, 0.5, 0.3562], ["H", 0.0, 0.8333, 0.3562], ["H", 1.0, 0.3333, 0.3562], ["Ga", 0.0009, 0.4996, 0.0009], ["Ga", 0.168, 0.8305, 0.0015], ["Ga", 0.0032, 0.9999, 0.9993], ["Ga", 0.1686, 0.3282, 0.9992], ["Ga", 0.336, 0.6669, 0.0006], ["Ga", 0.3417, 0.1665, 0.9995], ["Ga", 0.5036, 0.5005, 0.999], ["Ga", 0.6706, 0.8344, 0.0013], ["Ga", 0.5025, 0.9958, 0.0006], ["Ga", 0.6698, 0.3314, 0.9997], ["Ga", 0.8345, 0.6651, 0.0009], ["Ga", 0.8384, 0.1659, 0.9999], ["N", 0.1677, 0.6639, 0.015], ["N", 0.3356, 0.9973, 0.0145], ["N", 0.1725, 0.1637, 0.0135], ["N", 0.3341, 0.4972, 0.0128], ["N", 0.503, 0.8309, 0.0153], ["N", 0.5055, 0.3358, 0.014], ["N", 0.6686, 0.6662, 0.0143], ["N", 0.8395, 0.0019, 0.0149], ["N", 0.6705, 0.1647, 0.0143], ["N", 0.8333, 0.4987, 0.0147], ["N", 0.0023, 0.8337, 0.0141], ["N", 0.0044, 0.3334, 0.0138], ["Ga", 0.1668, 0.6662, 0.0581], ["Ga", 0.3338, 1.0, 0.0578], ["Ga", 0.1675, 0.1659, 0.0573], ["Ga", 0.3333, 0.4995, 0.0571], ["Ga", 0.5004, 0.8333, 0.0581], ["Ga", 0.501, 0.334, 0.0574], ["Ga", 0.6667, 0.6664, 0.0577], ["Ga", 0.8344, 0.0007, 0.0579], ["Ga", 0.6673, 0.1665, 0.0576], ["Ga", 0.8328, 0.4996, 0.0579], ["Ga", 0.0003, 0.8339, 0.0577], ["Ga", 0.0006, 0.3332, 0.0575], ["N", 0.0, 0.5, 0.072], ["N", 0.1667, 0.8333, 0.072], ["N", 0.0, 0.0, 0.072], ["N", 0.1667, 0.3333, 0.072], ["N", 0.3333, 0.6667, 0.072], ["N", 0.3333, 0.1667, 0.072], ["N", 0.5, 0.5, 0.072], ["N", 0.6667, 0.8333, 0.072], ["N", 0.5, 0.0, 0.072], ["N", 0.6667, 0.3333, 0.072], ["N", 0.8333, 0.6667, 0.072], ["N", 0.8333, 0.1667, 0.072], ["Ga", 0.0, 0.5, 0.1156], ["Ga", 0.1667, 0.8333, 0.1156], ["Ga", 0.0, 0.0, 0.1156], ["Ga", 0.1667, 0.3333, 0.1156], ["Ga", 0.3333, 0.6667, 0.1156], ["Ga", 0.3333, 0.1667, 0.1156], ["Ga", 0.5, 0.5, 0.1156], ["Ga", 0.6667, 0.8333, 0.1156], ["Ga", 0.5, 0.0, 0.1156], ["Ga", 0.6667, 0.3333, 0.1156], ["Ga", 0.8333, 0.6667, 0.1156], ["Ga", 0.8333, 0.1667, 0.1156], ["N", 0.1667, 0.6667, 0.1298], ["N", 0.3333, 1.0, 0.1298], ["N", 0.1667, 0.1667, 0.1298], ["N", 0.3333, 0.5, 0.1298], ["N", 0.5, 0.8333, 0.1298], ["N", 0.5, 0.3333, 0.1298], ["N", 0.6667, 0.6667, 0.1298], ["N", 0.8333, 1.0, 0.1298], ["N", 0.6667, 0.1667, 0.1298], ["N", 0.8333, 0.5, 0.1298], ["N", 0.0, 0.8333, 0.1298], ["N", 1.0, 0.3333, 0.1298], ["Ga", 0.1667, 0.6667, 0.1733], ["Ga", 0.3333, 1.0, 0.1733], ["Ga", 0.1667, 0.1667, 0.1733], ["Ga", 0.3333, 0.5, 0.1733], ["Ga", 0.5, 0.8333, 0.1733], ["Ga", 0.5, 0.3333, 0.1733], ["Ga", 0.6667, 0.6667, 0.1733], ["Ga", 0.8333, 1.0, 0.1733], ["Ga", 0.6667, 0.1667, 0.1733], ["Ga", 0.8333, 0.5, 0.1733], ["Ga", 0.0, 0.8333, 0.1733], ["Ga", 1.0, 0.3333, 0.1733], ["N", 0.0, 0.5, 0.1876], ["N", 0.1667, 0.8333, 0.1876], ["N", 0.0, 0.0, 0.1876], ["N", 0.1667, 0.3333, 0.1876], ["N", 0.3333, 0.6667, 0.1876], ["N", 0.3333, 0.1667, 0.1876], ["N", 0.5, 0.5, 0.1876], ["N", 0.6667, 0.8333, 0.1876], ["N", 0.5, 0.0, 0.1876], ["N", 0.6667, 0.3333, 0.1876], ["N", 0.8333, 0.6667, 0.1876], ["N", 0.8333, 0.1667, 0.1876], ["Ga", 0.0, 0.5, 0.2311], ["Ga", 0.1667, 0.8333, 0.2311], ["Ga", 0.0, 0.0, 0.2311], ["Ga", 0.1667, 0.3333, 0.2311], ["Ga", 0.3333, 0.6667, 0.2311], ["Ga", 0.3333, 0.1667, 0.2311], ["Ga", 0.5, 0.5, 0.2311], ["Ga", 0.6667, 0.8333, 0.2311], ["Ga", 0.5, 0.0, 0.2311], ["Ga", 0.6667, 0.3333, 0.2311], ["Ga", 0.8333, 0.6667, 0.2311], ["Ga", 0.8333, 0.1667, 0.2311], ["N", 0.1667, 0.6667, 0.2454], ["N", 0.3333, 1.0, 0.2454], ["N", 0.1667, 0.1667, 0.2454], ["N", 0.3333, 0.5, 0.2454], ["N", 0.5, 0.8333, 0.2454], ["N", 0.5, 0.3333, 0.2454], ["N", 0.6667, 0.6667, 0.2454], ["N", 0.8333, 1.0, 0.2454], ["N", 0.6667, 0.1667, 0.2454], ["N", 0.8333, 0.5, 0.2454], ["N", 0.0, 0.8333, 0.2454], ["N", 1.0, 0.3333, 0.2454], ["H", 0.3333, 1.0, 0.2681], ["H", 0.1667, 0.1667, 0.2681], ["H", 0.3333, 0.5, 0.2681], ["H", 0.5, 0.8333, 0.2681], ["H", 0.6667, 0.6667, 0.2681], ["H", 0.6667, 0.1667, 0.2681], ["H", 0.8333, 0.5, 0.2681], ["H", 0.0, 0.8333, 0.2681], ["H", 1.0, 0.3333, 0.2681], ["Ti", 0.1566, 0.5525, 0.7569], ["O", 0.6149, 0.7044, 0.85], ["Ti", 0.7547, 0.1759, 0.8521], ["O", 0.9921, 0.2501, 0.8018], ["O", 0.0727, 0.0464, 0.8271], ["O", 0.154, 0.5474, 0.7103], ["Ti", 0.3325, 0.034, 0.6886], ["Ti", 0.5082, 0.1366, 0.9388], ["Ti", 0.9985, 0.8766, 0.6975], ["O", 0.0018, 0.003, 0.765], ["O", 0.3416, 0.5212, 0.909], ["O", 0.7882, 0.4883, 0.7229], ["O", 0.4806, 0.5265, 0.6659], ["N", 0.6028, 0.8079, 0.7529], ["O", 0.6858, 0.828, 0.6656], ["O", 0.8561, 0.1698, 0.958], ["Ti", 0.8035, 0.0035, 0.6903], ["O", 0.325, 0.849, 0.7102], ["O", 0.1613, 0.3684, 0.6693], ["O", 0.5569, 0.857, 0.9084], ["O", 0.0157, 0.7194, 0.7031], ["O", 0.0038, 0.5523, 0.6626], ["O", 0.7912, 0.1179, 0.6622], ["O", 0.8698, 0.4899, 0.9121], ["O", 0.0121, 0.3333, 0.9155], ["O", 0.3444, 0.9939, 0.915], ["O", 0.6855, 0.709, 0.9102], ["O", 0.1962, 0.5099, 0.7948], ["Ti", 0.8353, 0.3308, 0.9338], ["O", 0.9631, 0.1448, 0.7098], ["O", 0.7773, 0.63, 0.6674], ["Ti", 0.0216, 0.3298, 0.7038], ["O", 0.132, 0.8908, 0.8666], ["Ti", 0.8541, 0.8291, 0.9352], ["O", 0.1636, 0.6674, 0.9141], ["Ti", 0.9846, 0.6451, 0.933], ["Ti", 0.3092, 0.8144, 0.939], ["O", 0.1668, 0.0059, 0.7073], ["Ti", 0.322, 0.5333, 0.6884], ["O", 0.6731, 0.9929, 0.8603], ["Ti", 0.9444, 0.6227, 0.8002], ["O", 0.2026, 0.2334, 0.7786], ["O", 0.3552, 0.1616, 0.8697], ["Ta", 0.474, 0.6067, 0.7492], ["N", 0.5041, 0.986, 0.9581], ["Ta", 0.6958, 0.849, 0.8776], ["O", 0.9722, 0.4968, 0.9604], ["O", 0.1652, 0.8077, 0.9601], ["O", 0.0475, 0.6201, 0.767], ["Ta", 0.657, 0.6112, 0.8157], ["N", 0.5365, 0.4188, 0.8334], ["O", 0.6891, 0.162, 0.9173], ["Ti", 0.1714, 0.504, 0.9014], ["Ta", 0.3748, 0.3293, 0.8029], ["Ti", 0.4372, 0.1372, 0.7655], ["N", 0.6864, 0.3343, 0.6658], ["Ti", 0.4871, 0.8776, 0.7358], ["O", 0.1582, 0.5016, 0.863], ["Ti", 0.0154, 0.1695, 0.9341], ["O", 0.0452, 0.3519, 0.7464], ["O", 0.1457, 0.2796, 0.9589], ["N", 0.7642, 0.5548, 0.7852], ["O", 0.5016, 0.0364, 0.6636], ["O", 0.3947, 0.1731, 0.9605], ["Ti", 0.1738, 0.7129, 0.6893], ["Ti", 0.5321, 0.317, 0.8667], ["Ti", 0.9882, 0.8554, 0.8415], ["O", 0.0616, 0.8315, 0.8038], ["O", 0.9814, 0.8034, 0.9153], ["Ti", 0.082, 0.1731, 0.8546], ["O", 0.8788, 0.9118, 0.8635], ["O", 0.258, 0.005, 0.7569], ["O", 0.7666, 0.8012, 0.7967], ["O", 0.3177, 0.4591, 0.7257], ["O", 0.1177, 0.1357, 0.8963], ["Ti", 0.6359, 0.6646, 0.6885], ["O", 0.2298, 0.3151, 0.836], ["N", 0.5104, 0.002, 0.7663], ["O", 0.8292, 0.9861, 0.9143], ["O", 0.9628, 0.964, 0.6655], ["O", 0.4949, 0.1438, 0.7127], ["N", 0.4928, 0.5441, 0.7888], ["O", 0.2026, 0.8626, 0.6623], ["O", 0.9875, 0.9979, 0.9574], ["Ti", 0.0796, 0.4192, 0.8248], ["O", 0.5117, 0.5135, 0.9583], ["Ti", 0.6925, 0.1327, 0.775], ["O", 0.6819, 0.3055, 0.9588], ["Ti", 0.224, 0.0313, 0.8921], ["O", 0.5357, 0.4056, 0.9017], ["O", 0.3393, 0.6976, 0.9603], ["Ti", 0.642, 0.1675, 0.6876], ["O", 0.6931, 0.8561, 0.961], ["O", 0.4686, 0.3256, 0.7617], ["O", 0.859, 0.3211, 0.7004], ["O", 0.9603, 0.4857, 0.8211], ["O", 0.6674, 0.2704, 0.8655], ["Ti", 0.6677, 0.9784, 0.9354], ["Ti", 0.6671, 0.4461, 0.7527], ["O", 0.8164, 0.0696, 0.764], ["Ti", 0.7934, 0.8874, 0.7612], ["O", 0.6121, 0.5739, 0.7278], ["Ti", 0.8348, 0.4895, 0.6846], ["O", 0.658, 0.0094, 0.7108], ["O", 0.8271, 0.8534, 0.7163], ["O", 0.4897, 0.693, 0.7041], ["O", 0.8521, 0.683, 0.9597], ["O", 0.3377, 0.1594, 0.6637], ["O", 0.3442, 0.6891, 0.7526], ["N", 0.3615, 0.1471, 0.8032], ["O", 0.7085, 0.1614, 0.8145], ["Ti", 0.0224, 0.1935, 0.7677], ["O", 0.853, 0.6684, 0.8364], ["Ti", 0.5127, 0.5397, 0.9199], ["Ti", 0.159, 0.0211, 0.7866], ["O", 0.6679, 0.2753, 0.7625], ["O", 0.2971, 0.6623, 0.6639], ["O", 0.9495, 0.2309, 0.8561]]}, "definitions": "The barrier for holes is the channel's valence edge less the insulator's, and that for electrons is the insulator's conduction edge less the channel's. By our own rule, the glass's valence edge passes over one filled level for every 20 anions, which in oxides usually puts it 0.2 to 0.7 eV under the highest, and with nitrogen can put it further. Its conduction edge passes over up to as many empty levels that are spread over fewer than ten atoms.", "run_times": ["r²SCAN and HSE06 on the channel's crystal (4 atoms): 11 s on 16 vCPUs (Intel Xeon).", "melt, quench and vibrations of the glass with PET-MAD, 6 runs (106 atoms): 1,967 to 2,781 s each on 4 vCPUs (AMD EPYC).", "r²SCAN relaxation of the glass in the DFT code, 6 runs (106 atoms): 292 to 1,946 s each on 16 vCPUs (AMD EPYC, Intel Xeon).", "levels of the glass in the DFT code, once with HSE06 and twice with dielectric-dependent PBE0, 6 runs (106 atoms): 282 to 633 s each on 16 vCPUs (AMD EPYC, Intel Xeon).", "melt and quench of the insulator on the channel with PET-MAD, 10 runs (286 atoms): 1,204 to 2,540 s each on 16 vCPUs (AMD EPYC, Intel Xeon).", "r²SCAN relaxation of the stack in the DFT code, 10 runs (376 atoms): 294 to 1,005 s each on 16 vCPUs (AMD EPYC, Intel Xeon)."]}